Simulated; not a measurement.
{"formula": "RbCoSbF6", "space_group": "P3", "property": "band gap", "method": {"name": "HSE06, without phonons or spin–orbit coupling, but for the values that name the coupling", "program": "dft", "known_error": "In our tests on 44 magnetic insulators of 3d metals, HSE06 missed the measured gap, mostly an edge of absorption, by 0.7 eV on average, and was usually too wide."}, "notes": ["The least direct gap is taken within one spin.", "HSE06's band edges were sought on its k-mesh, at points where the ground state's bands lie at or near their edges, and where its own levels pointed to a narrower gap. So a place that symmetry doesn't fix is usually taken from those bands, and is only rough.", "Excitations within a partly filled d shell can absorb light far below this gap.", "That is with the moments along c, and is only an estimate, since a magnet's band edges may be other states in the two methods.", "Coordinates of k are in the reciprocal axes of the conventional cell.", "The remaining notes are on the crystal's structure and ground state.", "r²SCAN+U can choose the wrong magnetic order, or give one to a crystal that really has none."], "caution": "The crystal's structure or ground state is in some doubt; see the notes after the results.", "values": {"band_gap_eV": 4.78, "gap_type": "indirect", "valence_top_at": "near k = (0.33, 0.33, 0.49)", "conduction_bottom_at": "A", "least_direct_gap_eV": 4.91, "least_direct_gap_at": "near k = (0.33, 0.33, 0.03)", "band_gap_with_spin_orbit_eV": 4.76, "sizes_of_the_largest_moments_within_atomic_spheres_μB": {"Co": 2.62}}, "structure": {"cell": {"a": 5.767, "c": 5.347}, "sites": [["Rb", "1a", 0, 0, 0], ["Co", "1b", "1/3", "2/3", 0.4304], ["Sb", "1c", "2/3", "1/3", 0.499], ["F", "3d", 0.0619, 0.3383, 0.6051], ["F", "3d", 0.443, 0.4072, 0.2432]], "relaxed_in": "r²SCAN+U (U = 2.3 eV on Co)", "starting_structure": "a calculated one from the Alexandria database"}, "ground_state": {"method": "r²SCAN+U", "program": "dft", "energy_above_hull_meV_per_atom": 87, "band_gap_eV": 3.73, "band_gap_with_spin_orbit_eV": 3.71, "magnetic_order": "ferromagnetic", "kind_of_order_is_decided_in_this_method": false}, "notes_on_the_results": {"notes": ["Both edges belong to the minority spin.", "The gap with spin–orbit coupling is HSE06's, less the 0.02 eV that the coupling takes from the gap in r²SCAN+U on this structure.", "The remaining notes are on the crystal's structure and ground state.", "The magnetic order is undecided, since the lowest states are too close to rank with confidence.", "The gap depends on the order: in r²SCAN+U and on the same k-points, another state, with opposed spins and no net moment, has a gap that is 0.13 eV wider."]}, "run_times": {"this_property": ["HSE06 single point with band energies (9 atoms, 4×4×4 k-mesh, bands at 2 k-points, spin-polarised): 64 s on 16 vCPUs (Intel Xeon)."]}}